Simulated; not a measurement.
{"formula": "RbIO3", "space_group": "Pmn2_1", "property": "effective masses", "method": {"name": "r²SCAN without spin–orbit coupling or phonons, as the bare bands' conductivity masses, averaged over each edge's carriers at 300 K", "program": "The DFT code and BoltzTraP2 26.3.1", "known_error": "In our tests against HSE06 with spin–orbit coupling, r²SCAN's mean masses were 8% off for the electrons of 12 semiconductors and 13% off for the holes of nine, which were mostly too light."}, "notes": ["A carrier's mass is the harmonic mean over directions.", "The distance to the next band is the least at one k-point, among the states within 0.1 eV of the edge.", "Spin–orbit coupling on its heavy atoms can change the masses markedly.", "Coordinates of k are in the reciprocal axes of the conventional cell.", "The remaining notes are on the crystal's structure and ground state.", "The gap in r²SCAN is typically 20 to 30% too narrow, by our tests."], "values": {"electron_mass_mₑ": 0.56, "electron_masses_by_direction_mₑ": {"along c": 0.42, "along a": 0.47, "along b": 1.2}, "electron_density_of_states_mass_mₑ": 0.6, "effective_density_of_conduction_states_at_300_K_per_cm3": 1.2e+19, "conduction_bottom_at": "zone-boundary point k = (0, 0.5, 0)", "distance_to_the_next_conduction_band_eV": 0.36, "hole_mass_mₑ": 0.84, "hole_masses_by_direction_mₑ": {"along c": 0.62, "along a": 0.93, "along b": 1.1}, "hole_density_of_states_mass_mₑ": 0.81, "effective_density_of_valence_states_at_300_K_per_cm3": 1.8e+19, "valence_top_at": "zone-boundary point k = (0, 0.5, 0)", "distance_to_the_next_valence_band_eV": 0.71}, "structure": {"cell": {"a": 6.415, "b": 4.528, "c": 6.443}, "sites": [["Rb", "2a", 0, -0.0045, 0], ["I", "2a", 0, 0.4797, 0.4884], ["O", "2a", 0, 0.0815, 0.5233], ["O", "4b", 0.2164, 0.5124, 0.308]], "relaxed_in": "r²SCAN", "starting_structure": "a calculated one from the Alexandria database"}, "ground_state": {"method": "r²SCAN", "program": "dft", "energy_above_hull_meV_per_atom": 0, "magnetic_order": "none"}, "run_times": {"this_property": ["r²SCAN single point with band energies, 2 runs (10 atoms, 48 k-points): 26 s (bands at 55 k-points) and 33 s (bands at 60 k-points) on 4 vCPUs (Intel Xeon).", "r²SCAN single point with band energies, 4 runs (10 atoms, 48 k-points): from 5 s (bands at 142 k-points) to 20 s (bands at 320 k-points) on 16 vCPUs, summing to 55 s.", "BoltzTraP2, band interpolation and Boltzmann transport (10 atoms, 4 bands, 390 irreducible k-points): 20 s on 4 vCPUs (AMD EPYC).", "Together these used 20 vCPU-minutes."]}}